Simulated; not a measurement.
{"material": "amorphous Zr₀.₆Dy₀.₄O₁.₅₄N₀.₁₇ on Ge", "family": "amorphous insulators on silicon, germanium and other cubic channels", "design": {"channel": "Ge", "host": "Zr", "guest": "Dy", "share": 0.4, "nitrogen": 0.1}, "what": "one periodic stack of amorphous Zr₀.₆Dy₀.₄O₁.₅₄N₀.₁₇ and Ge(001), with two interfaces", "formula": "Dy18Zr27Ge88N10O82", "method": "A stack is periodic, with two abrupt interfaces on Ge(001), and has no native oxide, interlayer, hydrogen or fixed charge. The insulator has just enough extra anions to take the electrons of the faces' cut bonds. The insulator was melted and quenched between the faces by the learned potential PET-MAD, with every mass set to 25 u, under restraints that keep the channel whole, its back bonds free of anions, the anions apart and the film unpolarised. Then r²SCAN relaxed it for up to about eight steps at one k-point, with the channel's inner planes held, and lined up the two sides by the potentials at their atoms. The insulator's edges are medians over 6 cells of the glass alone, which PET-MAD quenched and r²SCAN relaxed. They are from PBE0 with 1/ε∞ of exact exchange, in one snapshot of PET-MAD's zero-point and 300 K vibrations. The channel's edges are HSE06's at r²SCAN's lattice, with the valence edge raised as spin–orbit coupling raises r²SCAN's. The code is our DFT code, but for the channel's lattice and spin–orbit shift and the glass's ε∞, which are VASP's.", "check_against_measurements": {"summary": "This method failed its check, against internal photoemission from one group on 12 channels and photoemission from seven groups on silicon. Between channels, a change in the insulator's conduction edge over the channel's valence edge was 0.68 eV off (root mean square), where 0.5 was allowed and predicting no change gives 0.70. A change of insulator was 0.69 eV off for electrons, against 0.64, and 0.87 for holes, against 0.92. Without silica, both were about twice as far off as predicting no change. Against internal photoemission, the conduction edges of insulators other than silica lay 0.5 eV too low on silicon, on average, and 0.5 eV too high on germanium. Barriers for holes were 0.7 eV too high on average, and Al₂O₃'s and HfO₂'s on silicon 0.9 to 2.3 eV too high. Nine of the alloy channels weren't compared, SiGe among them. The channel's gap, which the barrier for electrons subtracts, is unchecked, as are the density, the permittivity and the bonds.", "properties": {}}, "known_limit": "Where our DFT code holds a lanthanide's 4f shell in the core, it uses pslibrary's PAW files with an added f projector. That projector was set by agreement with VASP, so a repeat in VASP isn't wholly independent.", "caveats": ["The potential feels no long-range field, and it sets where the ions near the interface end up, and so the interface's dipole. Melting eight pairs again in r²SCAN moved their mean barriers by up to 0.7 eV, and the standard errors leave that out.", "A stack has a gap if r²SCAN gives it over 0.3 eV at its one k-point. The others are averaged in, and the mean is unsound if they are the majority.", "The learned potential treated Dy as Y. DFT has Dy with its 4f shell in the core, so the edges leave out any 4f levels.", "By our own rule, a cell is partly crystallised if its cations' strongest Bragg peak is over half a perfect crystal's. Glassy ones have 0.15 to 0.4 of it, and some lie between.", "The hybrid's gaps of these glasses can miss those of real films by about 2 eV either way. Silica's is 9.9 eV against a measured 8.9 (Afanas'ev and Stesmans, 2000)."], "this_stack": {"electron_barrier_ev": 1.847, "hole_barrier_ev": 2.233, "r2scan_gap_at_one_k_point_ev": 0.916}, "mean_of_all_stacks": {"electron_barrier_ev": 2.096, "hole_barrier_ev": 1.983, "percent_with_a_gap": 60.0}, "partly_crystallised": false, "strongest_bragg_peak_of_the_cations": 0.27, "mean_atom_of_the_channel_faces": {"bonds_to_insulator_anions": 2.0, "bonds_to_insulator_cations": 0.0, "bonds_along_the_face": 0.0, "share_with_under_four_bonds": 0.0}, "largest_force_left_ev_angstrom": 0.025, "quench_ps": 13.8, "structure_from_learned_potential": {"lattice_angstrom": [[11.361, 0.0, 0.0], [0.0, 11.361, 0.0], [0.0, 0.0, 31.057]], "sites_fractional": [["Ge", 0.9808, 0.9615, 0.465], ["Ge", 0.2735, 0.2605, 0.4635], ["Ge", 0.9809, 0.4817, 0.4554], ["Ge", 0.294, 0.7704, 0.454], ["Ge", 0.5084, 0.9763, 0.4557], ["Ge", 0.7729, 0.2651, 0.4463], ["Ge", 0.4866, 0.4676, 0.4602], ["Ge", 0.7633, 0.7825, 0.4573], ["Ge", 0.1328, 0.3723, 0.4152], ["Ge", 0.3835, 0.1234, 0.4157], ["Ge", 0.1269, 0.8677, 0.4149], ["Ge", 0.3927, 0.6204, 0.4123], ["Ge", 0.6213, 0.3731, 0.4077], ["Ge", 0.8956, 0.1155, 0.413], ["Ge", 0.6372, 0.8767, 0.4054], ["Ge", 0.8751, 0.6329, 0.4139], ["Ge", 0.0081, 0.2516, 0.3671], ["Ge", 0.2491, 0.0017, 0.3693], ["Ge", 0.0024, 0.749, 0.3667], ["Ge", 0.2536, 0.5019, 0.3683], ["Ge", 0.4974, 0.2457, 0.3652], ["Ge", 0.7591, 0.0086, 0.3648], ["Ge", 0.5055, 0.7496, 0.3647], ["Ge", 0.7501, 0.5065, 0.3669], ["Ge", 0.125, 0.125, 0.3201], ["Ge", 0.375, 0.375, 0.3201], ["Ge", 0.125, 0.625, 0.3201], ["Ge", 0.375, 0.875, 0.3201], ["Ge", 0.625, 0.125, 0.3201], ["Ge", 0.875, 0.375, 0.3201], ["Ge", 0.625, 0.625, 0.3201], ["Ge", 0.875, 0.875, 0.3201], ["Ge", 0.0, 0.0, 0.2744], ["Ge", 0.25, 0.25, 0.2744], ["Ge", 0.0, 0.5, 0.2744], ["Ge", 0.25, 0.75, 0.2744], ["Ge", 0.5, 0.0, 0.2744], ["Ge", 0.75, 0.25, 0.2744], ["Ge", 0.5, 0.5, 0.2744], ["Ge", 0.75, 0.75, 0.2744], ["Ge", 0.125, 0.375, 0.2286], ["Ge", 0.375, 0.125, 0.2286], ["Ge", 0.125, 0.875, 0.2286], ["Ge", 0.375, 0.625, 0.2286], ["Ge", 0.625, 0.375, 0.2286], ["Ge", 0.875, 0.125, 0.2286], ["Ge", 0.625, 0.875, 0.2286], ["Ge", 0.875, 0.625, 0.2286], ["Ge", 0.0, 0.25, 0.1829], ["Ge", 0.25, 0.0, 0.1829], ["Ge", 0.0, 0.75, 0.1829], ["Ge", 0.25, 0.5, 0.1829], ["Ge", 0.5, 0.25, 0.1829], ["Ge", 0.75, 0.0, 0.1829], ["Ge", 0.5, 0.75, 0.1829], ["Ge", 0.75, 0.5, 0.1829], ["Ge", 0.125, 0.125, 0.1372], ["Ge", 0.375, 0.375, 0.1372], ["Ge", 0.125, 0.625, 0.1372], ["Ge", 0.375, 0.875, 0.1372], ["Ge", 0.625, 0.125, 0.1372], ["Ge", 0.875, 0.375, 0.1372], ["Ge", 0.625, 0.625, 0.1372], ["Ge", 0.875, 0.875, 0.1372], ["Ge", 0.9959, 0.0048, 0.0891], ["Ge", 0.2443, 0.2558, 0.0905], ["Ge", 0.9958, 0.5041, 0.0939], ["Ge", 0.2488, 0.7558, 0.0903], ["Ge", 0.4977, 0.0032, 0.091], ["Ge", 0.7486, 0.2511, 0.0926], ["Ge", 0.4989, 0.5031, 0.0898], ["Ge", 0.7498, 0.7517, 0.0898], ["Ge", 0.1111, 0.3804, 0.0477], ["Ge", 0.3723, 0.1332, 0.0458], ["Ge", 0.1219, 0.8818, 0.0433], ["Ge", 0.3746, 0.6313, 0.0443], ["Ge", 0.6334, 0.38, 0.0468], ["Ge", 0.8697, 0.1346, 0.0443], ["Ge", 0.6274, 0.8826, 0.0451], ["Ge", 0.8801, 0.6269, 0.0463], ["Ge", 0.9675, 0.2821, 0.9987], ["Ge", 0.2597, 0.0013, 0.9981], ["Ge", 0.0218, 0.7317, 0.9996], ["Ge", 0.2186, 0.525, 0.0064], ["Ge", 0.5219, 0.239, 0.0032], ["Ge", 0.7312, 0.0252, 0.9976], ["Ge", 0.4879, 0.7773, 0.9993], ["Ge", 0.7783, 0.4828, 0.0012], ["N", 0.0938, 0.2606, 0.5906], ["Zr", 0.9039, 0.2589, 0.5812], ["O", 0.0406, 0.196, 0.9595], ["O", 0.2906, 0.6983, 0.6164], ["O", 0.2033, 0.3648, 0.7955], ["N", 0.5443, 0.5793, 0.8255], ["N", 0.4367, 0.0895, 0.8672], ["Dy", 0.6424, 0.5291, 0.6565], ["O", 0.7879, 0.9699, 0.8513], ["Zr", 0.0731, 0.3477, 0.6512], ["O", 0.6457, 0.9933, 0.7832], ["O", 0.699, 0.5856, 0.9693], ["O", 0.0456, 0.9878, 0.6054], ["O", 0.941, 0.371, 0.7218], ["O", 0.2881, 0.4281, 0.9703], ["Zr", 0.6366, 0.6291, 0.9131], ["O", 0.1108, 0.5729, 0.8116], ["O", 0.521, 0.0844, 0.7129], ["O", 0.2609, 0.2983, 0.8818], ["O", 0.378, 0.4699, 0.7435], ["Zr", 0.0468, 0.9622, 0.6719], ["N", 0.271, 0.1262, 0.7949], ["O", 0.9918, 0.5262, 0.8786], ["Dy", 0.8656, 0.3806, 0.8939], ["O", 0.2646, 0.69, 0.5008], ["O", 0.5063, 0.2514, 0.5598], ["Zr", 0.7622, 0.1106, 0.8104], ["O", 0.2473, 0.5315, 0.8839], ["O", 0.5151, 0.2826, 0.7932], ["O", 0.5267, 0.0622, 0.621], ["O", 0.0042, 0.5011, 0.6252], ["O", 0.3929, 0.8823, 0.4753], ["O", 0.1965, 0.8818, 0.8075], ["O", 0.6389, 0.4651, 0.7571], ["O", 0.8325, 0.6904, 0.5627], ["Dy", 0.116, 0.6498, 0.6427], ["O", 0.6994, 0.4755, 0.8876], ["Zr", 0.9433, 0.5561, 0.5629], ["Dy", 0.5828, 0.1914, 0.9027], ["O", 0.9485, 0.61, 0.7552], ["Dy", 0.4005, 0.9126, 0.9151], ["O", 0.2535, 0.937, 0.5544], ["O", 0.7521, 0.9297, 0.5772], ["O", 0.1832, 0.4007, 0.7082], ["Zr", 0.7526, 0.0615, 0.5302], ["Dy", 0.4318, 0.0171, 0.5599], ["O", 0.3495, 0.2374, 0.7145], ["O", 0.1861, 0.6531, 0.7107], ["Zr", 0.6568, 0.3587, 0.5412], ["O", 0.6303, 0.406, 0.6039], ["Zr", 0.3751, 0.2332, 0.8332], ["O", 0.9135, 0.0913, 0.7819], ["Zr", 0.9354, 0.6338, 0.8207], ["O", 0.3961, 0.9124, 0.76], ["Zr", 0.2409, 0.7649, 0.5576], ["O", 0.3699, 0.3762, 0.4829], ["Dy", 0.7167, 0.0098, 0.6432], ["O", 0.2439, 0.4372, 0.6296], ["O", 0.4644, 0.5712, 0.9109], ["O", 0.7342, 0.2378, 0.7606], ["Zr", 0.5054, 0.5954, 0.7623], ["O", 0.4862, 0.2977, 0.9518], ["O", 0.4652, 0.8285, 0.5769], ["O", 0.7886, 0.9764, 0.9486], ["O", 0.5498, 0.363, 0.684], ["O", 0.5794, 0.0021, 0.508], ["O", 0.3791, 0.8951, 0.9875], ["Dy", 0.2284, 0.8266, 0.739], ["O", 0.4007, 0.2737, 0.6369], ["Zr", 0.1337, 0.0836, 0.5605], ["Dy", 0.0045, 0.9299, 0.8087], ["O", 0.7321, 0.2406, 0.8587], ["O", 0.7036, 0.874, 0.6929], ["O", 0.0231, 0.5311, 0.5062], ["Zr", 0.8867, 0.8956, 0.903], ["O", 0.7061, 0.22, 0.4968], ["O", 0.0875, 0.1701, 0.7007], ["Zr", 0.8291, 0.4821, 0.7448], ["O", 0.9762, 0.7897, 0.9481], ["O", 0.4603, 0.5826, 0.6743], ["Zr", 0.6295, 0.4229, 0.8267], ["N", 0.0175, 0.0117, 0.8833], ["Dy", 0.6508, 0.7654, 0.5555], ["O", 0.4983, 0.344, 0.8707], ["Dy", 0.1131, 0.6846, 0.9069], ["O", 0.3327, 0.6619, 0.7819], ["Zr", 0.2123, 0.5344, 0.7574], ["O", 0.2368, 0.1963, 0.5142], ["O", 0.2224, 0.9541, 0.6843], ["O", 0.5898, 0.7523, 0.7594], ["Zr", 0.2003, 0.2333, 0.7465], ["O", 0.8199, 0.4876, 0.8135], ["O", 0.9189, 0.116, 0.5392], ["Dy", 0.6683, 0.824, 0.8239], ["O", 0.8727, 0.3716, 0.466], ["Dy", 0.3024, 0.3045, 0.5767], ["O", 0.6552, 0.7198, 0.4896], ["O", 0.5738, 0.4811, 0.5071], ["O", 0.471, 0.8433, 0.8497], ["Dy", 0.8656, 0.7696, 0.7183], ["N", 0.8644, 0.3775, 0.9684], ["O", 0.6937, 0.1888, 0.6743], ["O", 0.7797, 0.5953, 0.6978], ["Dy", 0.366, 0.0741, 0.6662], ["O", 0.0652, 0.9621, 0.5132], ["N", 0.8436, 0.8989, 0.4898], ["Zr", 0.5756, 0.2457, 0.6254], ["O", 0.2489, 0.043, 0.9422], ["O", 0.9091, 0.2761, 0.6451], ["O", 0.8464, 0.7831, 0.7925], ["Dy", 0.948, 0.8524, 0.5635], ["Dy", 0.8772, 0.1916, 0.7115], ["O", 0.6105, 0.6779, 0.6161], ["O", 0.2718, 0.7884, 0.896], ["O", 0.5356, 0.7794, 0.9443], ["Zr", 0.1336, 0.4206, 0.8534], ["Zr", 0.3613, 0.4117, 0.6793], ["O", 0.0351, 0.8849, 0.7374], ["Zr", 0.3774, 0.4201, 0.9169], ["O", 0.2885, 0.1159, 0.5965], ["N", 0.1284, 0.6286, 0.9772], ["O", 0.0275, 0.2853, 0.8725], ["Zr", 0.562, 0.9129, 0.7295], ["O", 0.4506, 0.8703, 0.6772], ["O", 0.8842, 0.0253, 0.6771], ["N", 0.8331, 0.4067, 0.5565], ["O", 0.7442, 0.7467, 0.8839], ["Zr", 0.5732, 0.2451, 0.7321], ["Zr", 0.1116, 0.1419, 0.9059], ["O", 0.9895, 0.7736, 0.8591], ["O", 0.9893, 0.7941, 0.6601], ["O", 0.6171, 0.1258, 0.9753], ["Zr", 0.4527, 0.7398, 0.6358], ["Dy", 0.3743, 0.6691, 0.8533], ["O", 0.7275, 0.1746, 0.5833], ["Zr", 0.3473, 0.9667, 0.8161], ["N", 0.0777, 0.7092, 0.5733]]}, "structure_after_r2scan": {"lattice_angstrom": [[11.361, 0.0, 0.0], [0.0, 11.361, 0.0], [0.0, 0.0, 31.057]], "sites_fractional": [["Ge", 0.9782, 0.9553, 0.463], ["Ge", 0.2722, 0.2565, 0.4627], ["Ge", 0.9811, 0.4762, 0.4543], ["Ge", 0.2909, 0.7658, 0.4535], ["Ge", 0.5041, 0.9716, 0.4539], ["Ge", 0.7712, 0.2616, 0.4457], ["Ge", 0.4861, 0.4638, 0.4602], ["Ge", 0.7601, 0.7762, 0.4562], ["Ge", 0.1323, 0.3685, 0.4148], ["Ge", 0.3826, 0.1213, 0.4154], ["Ge", 0.1255, 0.864, 0.4141], ["Ge", 0.3921, 0.6185, 0.4125], ["Ge", 0.6205, 0.3703, 0.4078], ["Ge", 0.8933, 0.1132, 0.413], ["Ge", 0.6363, 0.8731, 0.4048], ["Ge", 0.8762, 0.6291, 0.4142], ["Ge", 0.0059, 0.2495, 0.3665], ["Ge", 0.2481, 0.0, 0.3686], ["Ge", 0.0005, 0.7466, 0.3658], ["Ge", 0.2529, 0.4998, 0.3678], ["Ge", 0.4962, 0.2446, 0.3647], ["Ge", 0.7573, 0.0067, 0.3643], ["Ge", 0.5038, 0.7476, 0.364], ["Ge", 0.7495, 0.5049, 0.3667], ["Ge", 0.125, 0.125, 0.3201], ["Ge", 0.375, 0.375, 0.3201], ["Ge", 0.125, 0.625, 0.3201], ["Ge", 0.375, 0.875, 0.3201], ["Ge", 0.625, 0.125, 0.3201], ["Ge", 0.875, 0.375, 0.3201], ["Ge", 0.625, 0.625, 0.3201], ["Ge", 0.875, 0.875, 0.3201], ["Ge", 0.0, 0.0, 0.2744], ["Ge", 0.25, 0.25, 0.2744], ["Ge", 0.0, 0.5, 0.2744], ["Ge", 0.25, 0.75, 0.2744], ["Ge", 0.5, 0.0, 0.2744], ["Ge", 0.75, 0.25, 0.2744], ["Ge", 0.5, 0.5, 0.2744], ["Ge", 0.75, 0.75, 0.2744], ["Ge", 0.125, 0.375, 0.2286], ["Ge", 0.375, 0.125, 0.2286], ["Ge", 0.125, 0.875, 0.2286], ["Ge", 0.375, 0.625, 0.2286], ["Ge", 0.625, 0.375, 0.2286], ["Ge", 0.875, 0.125, 0.2286], ["Ge", 0.625, 0.875, 0.2286], ["Ge", 0.875, 0.625, 0.2286], ["Ge", 0.0, 0.25, 0.1829], ["Ge", 0.25, 0.0, 0.1829], ["Ge", 0.0, 0.75, 0.1829], ["Ge", 0.25, 0.5, 0.1829], ["Ge", 0.5, 0.25, 0.1829], ["Ge", 0.75, 0.0, 0.1829], ["Ge", 0.5, 0.75, 0.1829], ["Ge", 0.75, 0.5, 0.1829], ["Ge", 0.125, 0.125, 0.1372], ["Ge", 0.375, 0.375, 0.1372], ["Ge", 0.125, 0.625, 0.1372], ["Ge", 0.375, 0.875, 0.1372], ["Ge", 0.625, 0.125, 0.1372], ["Ge", 0.875, 0.375, 0.1372], ["Ge", 0.625, 0.625, 0.1372], ["Ge", 0.875, 0.875, 0.1372], ["Ge", 0.995, 0.0046, 0.0897], ["Ge", 0.2435, 0.2554, 0.091], ["Ge", 0.9949, 0.5041, 0.0939], ["Ge", 0.2482, 0.7561, 0.0903], ["Ge", 0.4966, 0.0029, 0.091], ["Ge", 0.7472, 0.251, 0.0928], ["Ge", 0.4976, 0.5034, 0.0903], ["Ge", 0.7481, 0.7522, 0.0904], ["Ge", 0.1087, 0.3776, 0.0477], ["Ge", 0.3685, 0.1311, 0.0454], ["Ge", 0.1171, 0.8788, 0.0432], ["Ge", 0.3713, 0.6285, 0.044], ["Ge", 0.6285, 0.3779, 0.0467], ["Ge", 0.8674, 0.1327, 0.0442], ["Ge", 0.6245, 0.8803, 0.0446], ["Ge", 0.8748, 0.6251, 0.0464], ["Ge", 0.9631, 0.281, 0.9988], ["Ge", 0.256, 0.9969, 0.9989], ["Ge", 0.0174, 0.7268, 1.0], ["Ge", 0.2145, 0.5226, 0.0069], ["Ge", 0.5173, 0.2363, 0.0034], ["Ge", 0.7274, 0.0235, 0.9979], ["Ge", 0.4823, 0.7759, 0.9998], ["Ge", 0.7729, 0.4802, 0.0018], ["N", 0.0887, 0.2455, 0.5913], ["Zr", 0.8989, 0.2464, 0.5814], ["O", 0.034, 0.1956, 0.9587], ["O", 0.2877, 0.6866, 0.6162], ["O", 0.192, 0.3579, 0.7949], ["N", 0.5307, 0.5683, 0.8252], ["N", 0.4249, 0.0799, 0.8674], ["Dy", 0.6379, 0.5173, 0.6564], ["O", 0.7798, 0.9592, 0.8513], ["Zr", 0.0683, 0.3331, 0.6509], ["O", 0.6354, 0.9842, 0.7839], ["O", 0.6915, 0.5795, 0.9694], ["O", 0.0436, 0.9717, 0.6032], ["O", 0.9294, 0.3579, 0.7251], ["O", 0.2837, 0.4229, 0.9715], ["Zr", 0.625, 0.6195, 0.9135], ["O", 0.1016, 0.5667, 0.8124], ["O", 0.5115, 0.0757, 0.7128], ["O", 0.2472, 0.2878, 0.882], ["O", 0.3684, 0.4605, 0.7431], ["Zr", 0.0389, 0.9466, 0.6697], ["N", 0.2625, 0.1178, 0.7941], ["O", 0.9805, 0.5186, 0.8789], ["Dy", 0.8541, 0.3735, 0.8942], ["O", 0.2653, 0.6829, 0.5002], ["O", 0.5009, 0.2419, 0.5594], ["Zr", 0.7533, 0.1015, 0.8104], ["O", 0.2356, 0.5217, 0.8842], ["O", 0.5052, 0.2722, 0.7935], ["O", 0.5211, 0.0517, 0.62], ["O", 0.0015, 0.4894, 0.6236], ["O", 0.3874, 0.8807, 0.4741], ["O", 0.1866, 0.8727, 0.807], ["O", 0.6289, 0.4536, 0.7576], ["O", 0.83, 0.6795, 0.5602], ["Dy", 0.1119, 0.6365, 0.6418], ["O", 0.6851, 0.4638, 0.8886], ["Zr", 0.9397, 0.5438, 0.5618], ["Dy", 0.5719, 0.1826, 0.9027], ["O", 0.9385, 0.5992, 0.7567], ["Dy", 0.3883, 0.9029, 0.9146], ["O", 0.2512, 0.9261, 0.5527], ["O", 0.7465, 0.9176, 0.575], ["O", 0.1749, 0.3934, 0.7075], ["Zr", 0.7495, 0.0514, 0.5283], ["Dy", 0.4289, 0.0063, 0.5584], ["O", 0.3409, 0.2296, 0.7139], ["O", 0.1753, 0.6453, 0.7106], ["Zr", 0.6516, 0.3486, 0.5409], ["O", 0.6256, 0.3944, 0.6037], ["Zr", 0.3643, 0.2229, 0.8333], ["O", 0.9034, 0.08, 0.7812], ["Zr", 0.9242, 0.6255, 0.8217], ["O", 0.3879, 0.902, 0.7592], ["Zr", 0.2387, 0.7543, 0.5574], ["O", 0.3678, 0.373, 0.4815], ["Dy", 0.7099, 0.997, 0.6416], ["O", 0.2406, 0.4265, 0.629], ["O", 0.452, 0.5635, 0.9104], ["O", 0.7241, 0.225, 0.7601], ["Zr", 0.4955, 0.5855, 0.7616], ["O", 0.4773, 0.2907, 0.9519], ["O", 0.4634, 0.8189, 0.5767], ["O", 0.782, 0.9757, 0.9483], ["O", 0.5441, 0.3524, 0.6836], ["O", 0.5753, 0.9989, 0.5057], ["O", 0.3741, 0.8917, 0.9875], ["Dy", 0.2185, 0.8186, 0.7384], ["O", 0.3953, 0.2604, 0.6369], ["Zr", 0.1301, 0.0718, 0.5592], ["Dy", 0.9937, 0.919, 0.8082], ["O", 0.7204, 0.2316, 0.8585], ["O", 0.7, 0.8678, 0.6939], ["O", 0.0226, 0.5213, 0.5057], ["Zr", 0.8811, 0.8917, 0.9031], ["O", 0.7053, 0.2133, 0.496], ["O", 0.0802, 0.1682, 0.6987], ["Zr", 0.8189, 0.4709, 0.7466], ["O", 0.9687, 0.7833, 0.9487], ["O", 0.4571, 0.5736, 0.6752], ["Zr", 0.6176, 0.4133, 0.8272], ["N", 0.0098, 0.0063, 0.8835], ["Dy", 0.6483, 0.7518, 0.5549], ["O", 0.4854, 0.3336, 0.8711], ["Dy", 0.1019, 0.6752, 0.9072], ["O", 0.3231, 0.653, 0.7811], ["Zr", 0.2021, 0.5268, 0.7569], ["O", 0.233, 0.1911, 0.513], ["O", 0.214, 0.945, 0.6834], ["O", 0.5811, 0.7427, 0.7594], ["Zr", 0.1914, 0.2268, 0.7456], ["O", 0.8084, 0.4786, 0.8152], ["O", 0.9155, 0.1046, 0.5387], ["Dy", 0.6584, 0.815, 0.8238], ["O", 0.8676, 0.3717, 0.4642], ["Dy", 0.2989, 0.2926, 0.5766], ["O", 0.6503, 0.7153, 0.4881], ["O", 0.57, 0.4756, 0.5082], ["O", 0.459, 0.8334, 0.8496], ["Dy", 0.8587, 0.7569, 0.7186], ["N", 0.8596, 0.3762, 0.969], ["O", 0.6874, 0.1747, 0.6733], ["O", 0.7731, 0.5835, 0.6985], ["Dy", 0.36, 0.064, 0.6651], ["O", 0.0635, 0.9532, 0.5111], ["N", 0.8409, 0.8939, 0.488], ["Zr", 0.5707, 0.2342, 0.6252], ["O", 0.239, 0.0361, 0.9434], ["O", 0.902, 0.2709, 0.6453], ["O", 0.8377, 0.7752, 0.7922], ["Dy", 0.9441, 0.8429, 0.5604], ["Dy", 0.8681, 0.18, 0.7107], ["O", 0.6066, 0.6658, 0.616], ["O", 0.2601, 0.7785, 0.8963], ["O", 0.5255, 0.7719, 0.9446], ["Zr", 0.1218, 0.4124, 0.8528], ["Zr", 0.3554, 0.4011, 0.6791], ["O", 0.026, 0.8758, 0.7368], ["Zr", 0.3658, 0.4124, 0.9169], ["O", 0.2858, 0.1046, 0.5948], ["N", 0.1218, 0.6227, 0.9774], ["O", 0.0149, 0.2782, 0.8716], ["Zr", 0.5551, 0.9041, 0.7296], ["O", 0.4475, 0.8633, 0.6758], ["O", 0.8806, 0.0184, 0.6726], ["N", 0.8295, 0.3947, 0.556], ["O", 0.7315, 0.7323, 0.8826], ["Zr", 0.5632, 0.2353, 0.7324], ["Zr", 0.1045, 0.1382, 0.9057], ["O", 0.9784, 0.7669, 0.8598], ["O", 0.9829, 0.7795, 0.66], ["O", 0.6129, 0.1242, 0.9762], ["Zr", 0.4495, 0.7298, 0.6356], ["Dy", 0.3616, 0.6602, 0.8525], ["O", 0.7227, 0.1634, 0.5825], ["Zr", 0.3376, 0.9578, 0.8152], ["N", 0.075, 0.6999, 0.5723]]}, "definitions": "The barrier for holes is the channel's valence edge less the insulator's, and that for electrons is the insulator's conduction edge less the channel's. By our own rule, the glass's valence edge passes over one filled level for every 20 anions, which in oxides usually puts it 0.2 to 0.7 eV under the highest, and with nitrogen can put it further. Its conduction edge passes over up to as many empty levels that are spread over fewer than ten atoms.", "run_times": ["r²SCAN and HSE06 on the channel's crystal in our DFT code (8 atoms): 44 s on 16 vCPUs (Intel Xeon).", "melt, quench and vibrations of the glass with PET-MAD, 6 runs (95 atoms): 856 to 985 s each on 4 vCPUs (Intel Xeon).", "r²SCAN relaxation of the glass in our DFT code, 6 runs (95 atoms): 174 to 399 s each on 16 vCPUs (AMD EPYC, Intel Xeon).", "levels of the glass in our DFT code, once with HSE06 and twice with dielectric-dependent PBE0, 6 runs (95 atoms): 285 to 389 s each on 16 vCPUs (AMD EPYC, Intel Xeon).", "melt and quench of the insulator on the channel with PET-MAD, 10 runs (225 atoms): 520 to 1,247 s each on 16 vCPUs (AMD EPYC, Intel Xeon).", "r²SCAN relaxation of the stack in our DFT code, 10 runs (225 atoms): 283 to 446 s each on 16 vCPUs (AMD EPYC)."]}